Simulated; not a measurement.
{"formula": "Ba2NiPd", "space_group": "R3m", "property": "electric field gradients and quadrupole couplings", "method": {"name": "r²SCAN+rVV10", "program": "our DFT code", "known_error": "In our tests on 74 crystals, none a known magnet or with a U, 83 quadrupole couplings lay typically 10% from the measured ones, but small ones can be far off, and in four salts with nearly degenerate d orbitals Fe's Mössbauer splittings were mostly 1.6 to 3 times too large."}, "notes": ["The gradients are for atoms at rest. Vzz is the tensor's principal value of largest size. A coupling is the size of eQVzz/h, for the isotope's tabulated quadrupole moment Q (Stone, IAEA, INDC(NDS)-0833, 2021). A site's number counts its element's sites in the structure's order.", "The gradient at Pd is what is left of large parts that cancel. In our repeats of gradients over 0.3 × 10²¹ V/m² that passed our other checks, our DFT code's and VASP's sizes differed by over a quarter at 3 of 36 sites of Pd and 12 of 55 of Pt.", "The gradient at Ni is less sure than the known error says. In our repeats of gradients over 0.3 × 10²¹ V/m² that passed our other checks, our DFT code's and VASP's sizes differed by over a quarter at 17 of 48 sites of Ni and 12 of 44 of Ir, against 4% of all others.", "The gradients are those of the magnetic state, whose order, uneven filling of the orbitals or slight distortion can give a site a gradient or an asymmetry that the structure's symmetry forbids. Where it makes a site's atoms differ, the largest is given. An NQR line leaves out the hyperfine field of that order, which would split it."], "caution": "Some of these results are doubtful; see the notes after them.", "structure": {"cell": {"a": 4.368, "c": 25.119}, "sites": [["Ba", "3a", 0, 0, 0], ["Ba", "3a", 0, 0, 0.1633], ["Ni", "3a", 0, 0, 0.4148], ["Pd", "3a", 0, 0, 0.7485]], "relaxed_in": "r²SCAN+rVV10", "starting_structure": "a calculated one from the Alexandria database"}, "values": {"sites": {"Ba1": {"Vzz_1e21_V_per_m2": -6.81, "asymmetry": 0.0, "Vzz_axis": "along c", "isotope": "137Ba", "quadrupole_coupling_size_MHz": 38.9, "highest_NQR_line_MHz": 19.4}, "Ba2": {"Vzz_1e21_V_per_m2": -6.88, "asymmetry": 0.0, "Vzz_axis": "along c", "isotope": "137Ba", "quadrupole_coupling_size_MHz": 39.3, "highest_NQR_line_MHz": 19.6}, "Ni": {"Vzz_1e21_V_per_m2": 0.74, "asymmetry": 0.0, "isotope": "61Ni", "quadrupole_coupling_size_MHz": 2.89, "highest_NQR_line_MHz": 1.45}, "Pd": {"Vzz_1e21_V_per_m2": 6.33, "asymmetry": 0.0, "isotope": "105Pd", "quadrupole_coupling_size_MHz": 101, "highest_NQR_line_MHz": 30.3}}}, "ground_state": {"method": "r²SCAN+rVV10", "program": "our DFT code", "energy_above_hull_meV_per_atom": 86, "magnetic_order": "ferromagnetic", "kind_of_order_is_decided_in_this_method": false}, "notes_on_the_results": {"notes": ["At Ni and Pd, a coarser mesh of k-points may change the gradient by up to a quarter, or by 0.04 × 10²¹ V/m² where it is small.", "The remaining notes are on the crystal's structure and ground state.", "The crystal's relaxation began in space group Cm with 4 atoms in the primitive cell, and ended within 0.03 Å of the higher symmetry of space group R3m.", "The magnetic order is undecided, since the lowest states are too close to rank with confidence. DFT often gives a metal weak moments that the real one lacks, so this one's may not be real."]}, "run_times": {"this_property": ["Our DFT code, r²SCAN+rVV10 single point with electric field gradients, 2 runs (4 atoms, spin-polarised): 4.5 min (3,249 k-points) and 12 min (7,436 k-points) on 16 vCPUs (Intel Xeon)."]}}